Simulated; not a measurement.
{"formula": "Rb8O5", "space_group": "C2/m", "property": "electric field gradients and quadrupole couplings", "method": {"name": "r²SCAN+rVV10", "program": "dft", "known_error": "In our tests on 74 crystals, none a known magnet or with a U, 83 quadrupole couplings lay typically 10% from the measured ones, but small ones can be far off, and in four salts with nearly degenerate d orbitals Fe's Mössbauer splittings were mostly 1.6 to 3 times too large."}, "notes": ["The gradients are for atoms at rest. Vzz is the tensor's principal value of largest size. A coupling is the size of eQVzz/h, for the isotope's tabulated quadrupole moment Q (Stone, IAEA, INDC(NDS)-0833, 2021). A site's number counts its element's sites in the structure's order.", "The remaining notes are on the crystal's structure and ground state.", "r²SCAN+rVV10 can give a metal moments that are too large, or that the real one lacks, and can choose the wrong order."], "caution": "Some of these results are doubtful; see the notes after them.", "structure": {"cell": {"a": 12.068, "b": 8.359, "c": 9.013, "beta": 127.01}, "sites": [["Rb", "4i", 0.0113, 0, 0.7008], ["Rb", "4i", 0.4647, 0, 0.6753], ["Rb", "8j", 0.2237, 0.2226, 0.1737], ["O", "2a", 0, 0, 0], ["O", "4h", 0, 0.2617, 0.5], ["O", "4i", 0.2862, 0, -0.0002]], "relaxed_in": "r²SCAN+rVV10", "starting_structure": "a calculated one from the Alexandria database"}, "values": {"sites": {"Rb1": {"Vzz_1e21_V_per_m2": 6.04, "asymmetry": 0.54, "Vzz_axis": "at 30° to its shortest bond (to O)", "isotope": "87Rb", "quadrupole_coupling_size_MHz": 19.5, "highest_NQR_line_MHz": 10.2}, "Rb2": {"Vzz_1e21_V_per_m2": 5.7, "asymmetry": 0.24, "Vzz_axis": "along a", "isotope": "87Rb", "quadrupole_coupling_size_MHz": 18.4, "highest_NQR_line_MHz": 9.28}, "Rb3": {"Vzz_1e21_V_per_m2": -7.23, "asymmetry": 0.84, "isotope": "87Rb", "quadrupole_coupling_size_MHz": 23.3, "highest_NQR_line_MHz": 13.0}, "O1": {"Vzz_1e21_V_per_m2": 20.0, "asymmetry": 0.01, "isotope": "17O", "quadrupole_coupling_size_MHz": 12.4, "highest_NQR_line_MHz": 3.71}, "O2": {"Vzz_1e21_V_per_m2": 7.36, "asymmetry": 0.32, "isotope": "17O", "quadrupole_coupling_size_MHz": 4.56, "highest_NQR_line_MHz": 1.34}, "O3": {"Vzz_1e21_V_per_m2": 9.78, "asymmetry": 0.12, "isotope": "17O", "quadrupole_coupling_size_MHz": 6.05, "highest_NQR_line_MHz": 1.81}}}, "ground_state": {"method": "r²SCAN+rVV10", "program": "dft", "energy_above_hull_meV_per_atom": 123, "magnetic_order": "antiferromagnetic", "kind_of_order_is_decided_in_this_method": false}, "notes_on_the_results": {"notes": ["At O1, O2 and O3, a coarser mesh of k-points may change the gradient by up to a quarter, or by 0.04 × 10²¹ V/m² where it is small.", "The gradients are those of the magnetic state, whose order, uneven filling of the orbitals or slight distortion can give a site a gradient or an asymmetry that the structure's symmetry forbids. Where it makes a site's atoms differ, the largest is given. Vzz runs from −7.23 to +7.09 at Rb3. An NQR line leaves out the hyperfine field of that order, which would split it.", "Where the asymmetry is near 1, Vzz's sign and axis say little.", "The remaining notes are on the crystal's structure and ground state.", "The magnetic order is undecided, since the lowest states are too close to rank with confidence.", "In its magnetic order, a distortion strains the crystal by up to 0.2% and shifts atoms by up to 0.05 Å, which is averaged out in the structure that is given.", "The crystal's carriers and moments are those of holes in its anions' p bands. A functional without exact exchange spreads such holes too far, and so can a hybrid on the same symmetric structure. A real crystal would probably trap them, on single anions or in bonds between two, and not be a magnetic metal."]}, "run_times": {"this_property": ["r²SCAN+rVV10 single point with electric field gradients, 2 runs (26 atoms, spin-polarised): 3.1 min (90 k-points) and 3.6 min (144 k-points) on 16 vCPUs (Intel Xeon)."]}}